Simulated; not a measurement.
{"formula": "PaNpO4", "space_group": "P4/mmm", "property": "band gap", "method": {"name": "HSE06, without phonons or spin–orbit coupling", "program": "dft", "known_error": "In our tests on four magnetic dioxides of actinides, HSE06 missed the measured gap by 0.3 eV on average."}, "notes": ["The least direct gap is taken within one spin.", "HSE06 with spin–orbit coupling isn't set up here for magnets.", "Spin–orbit coupling, which is left out, splits a partly filled f shell, and may change this gap markedly.", "The remaining notes are on the crystal's structure and ground state.", "Few compounds of Pa have been made, so a missing competing phase is likelier than usual.", "A partly filled 5f shell has several states in r²SCAN, and a calculation can end in one that is up to 0.1 eV per atom above the lowest, with another gap and another ranking of the magnetic orders.", "The ground state's moments on neptunium are the spins alone, without the orbital moments that spin–orbit coupling brings. The real moments on neptunium, and their order, may be quite different, or they may vanish.", "r²SCAN can give a metal moments that are too large, or that the real one lacks, and can choose the wrong order."], "caution": "Some of these results are doubtful; see the notes after them.", "structure": {"cell": {"a": 3.85, "c": 5.493}, "sites": [["Pa", "1a", 0, 0, 0], ["Np", "1d", 0.5, 0.5, 0.5], ["O", "4i", 0, 0.5, 0.2363]], "relaxed_in": "r²SCAN", "starting_structure": "a calculated one from the Alexandria database"}, "values": {"band_gap_eV": 0.27, "gap_type": "indirect", "valence_top_at": "Γ", "conduction_bottom_at": "A", "least_direct_gap_eV": 0.52, "least_direct_gap_at": "A", "band_gap_with_spin_orbit_eV": null}, "ground_state": {"method": "r²SCAN", "program": "dft", "energy_above_hull_meV_per_atom": 0, "band_gap_eV": 0.0, "band_gap_with_spin_orbit_eV": 0.0, "magnetic_order": "ferromagnetic", "kind_of_order_is_decided_in_this_method": false}, "notes_on_the_results": {"notes": ["Both edges belong to the majority spin.", "HSE06's state is the lower of two that were found with the d or f orbitals filled differently, by 1 meV per atom.", "The remaining notes are on the crystal's structure and ground state.", "The magnetic order is undecided, since the lowest states are too close to rank with confidence.", "A distortion to a lower symmetry shifts atoms by up to 0.02 Å, which is averaged out in the structure that is given.", "r²SCAN puts the filled 5f levels of protactinium and neptunium too high and the empty ones too low, which can close a gap, and then makes its magnetic order unreliable. Such salts are usually insulators, so the real crystal may well have a gap.", "Spin–orbit coupling takes the ground state's density of states at the Fermi level from 0.13 to 0.06 per eV per atom."]}, "run_times": {"this_property": ["HSE06 single point with band energies, 3 runs (6 atoms, 196 k-points, bands at 7 k-points, spin-polarised): 3.3 to 13 min each on 16 vCPUs (Intel Xeon), summing to 20 min.", "PBEsol+U single point, 2 runs (6 atoms, 32 k-points, spin-polarised): 9 to 18 s each on 4 vCPUs (Intel Xeon).", "PBEsol+U search for the lowest filling of the orbitals (6 atoms, 32 k-points, spin-polarised, light settings): 40 s on 4 vCPUs (Intel Xeon).", "Together these used 5.3 vCPU-hours."]}}